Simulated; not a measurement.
{"formula": "Ba2YAg5S6", "space_group": "C2/m", "property": "effective masses", "method": {"name": "r²SCAN without spin–orbit coupling or phonons, as the bare bands' conductivity masses, averaged over each edge's carriers at 300 K", "program": "The DFT code and BoltzTraP2 26.3.1", "known_error": "In our tests against HSE06 with spin–orbit coupling, r²SCAN's mean masses were 8% off for the electrons of 12 semiconductors and 13% off for the holes of nine, which were mostly too light."}, "notes": ["A carrier's mass is the harmonic mean over directions.", "The distance to the next band is the least at one k-point, among the states within 0.1 eV of the edge.", "Coordinates of k are in the reciprocal axes of the conventional cell.", "The remaining notes are on the crystal's structure and ground state.", "r²SCAN puts Cu's and Ag's filled d levels too high, so such a compound's gap is typically 0.6 to 1.1 eV too narrow, and can close."], "structure": {"cell": {"a": 13.945, "b": 4.183, "c": 11.222, "beta": 95.14}, "sites": [["Ag", "2a", 0, 0, 0], ["Ag", "4i", 0.0185, 0, 0.2521], ["Ag", "4i", 0.3558, 0, 0.0421], ["Ba", "4i", 0.2537, 0, 0.7036], ["Y", "2d", 0, 0.5, 0.5], ["S", "4i", 0.1253, 0, 0.4527], ["S", "4i", 0.1586, 0, 0.1007], ["S", "4i", 0.4126, 0, 0.2674]], "relaxed_in": "r²SCAN", "starting_structure": "a calculated one from the Materials Project"}, "values": {"electron_mass_mₑ": 0.59, "electron_masses_by_direction_mₑ": {"along b": 0.35, "at 20° from a": 0.58, "at 20° from the normal to the ab plane": 1.7}, "electron_density_of_states_mass_mₑ": 0.65, "effective_density_of_conduction_states_at_300_K_per_cm3": 1.3e+19, "conduction_bottom_at": "zone-boundary point k = (1, 0, −0.5)", "distance_to_the_next_conduction_band_eV": 0.64, "hole_mass_mₑ": 1.1, "hole_masses_by_direction_mₑ": {"along b": 0.61, "at 25° from c": 1.4, "at 25° from the normal to the bc plane": 2.6}, "hole_density_of_states_mass_mₑ": 1.1, "effective_density_of_valence_states_at_300_K_per_cm3": 3.1e+19, "valence_top_at": "Γ", "distance_to_the_next_valence_band_eV": 0.31}, "ground_state": {"method": "r²SCAN", "program": "dft", "energy_above_hull_meV_per_atom": 0, "magnetic_order": "none"}, "run_times": {"this_property": ["r²SCAN single point with band energies, 5 runs (14 atoms, 36 k-points): from 8 s (bands at 50 k-points) to 44 s (bands at 320 k-points) on 16 vCPUs, summing to 2.2 min.", "r²SCAN single point with band energies (14 atoms, 36 k-points, bands at 22 k-points): 41 s on 4 vCPUs (Intel Xeon).", "BoltzTraP2, band interpolation and Boltzmann transport (14 atoms, 4 bands, 499 irreducible k-points): 18 s on 4 vCPUs (AMD EPYC).", "Together these used 39 vCPU-minutes."]}}